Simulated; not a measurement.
{"series": "ZrO2 with 4 Y on cation sites and 2 anion vacancies, in a cell of 32 formula units, as a (111) film", "what_changes": "the strain", "about": "These values are gathered from the members' own records, and the series may have further members that aren't given here. A pair of members is compared in the methods that have both. The methods disagree on it if two put it in opposite orders, each by more than any stated margin, and it's otherwise too close to tell if one is within that margin. Signs are counted likewise. A percentage is null where the mean size is within the margin. Agreement between methods doesn't show that they're right.", "quantities": [{"quantity": "the monoclinic (P2₁/c) phase's energy over that of the polar phase in the film's named orientation, in meV per formula unit"}, {"quantity": "the tetragonal (P4₂/nmc) phase's energy over that of the polar phase in the film's named orientation, in meV per formula unit"}, {"quantity": "the best-oriented polar phase's energy over that of the polar phase in the film's named orientation, in meV per formula unit"}, {"quantity": "the polar phase's gap, in eV", "methods_and_checks": ["DFT, from structures that the learned potential PET-MAD proposed. Each semilocal functional has its own relaxations, and any other method is a single point on those of r²SCAN+rVV10. A film is a bulk cell, strained from its own composition's stress-free polar phase. The gap counts a defect's level. The nearest checks against measurements follow. The HSE06 gap, against a film of Hf0.5Zr0.5O2: 6% too high on 1 value (mark 10%). This met our marks."], "agreement": {"margin": 0.03, "all methods": {"on_each_pair's_order": {"agree": 1, "disagree": 0}}, "r²SCAN against r²SCAN+rVV10": {"on_each_pair's_order": {"agree": 1, "disagree": 0}, "mean_difference": 0.055, "mean_absolute_difference_as_percent_of_the_mean_size": 1.4}, "PBEsol against r²SCAN+rVV10": {"on_each_pair's_order": {"agree": 1, "disagree": 0}, "mean_difference": -0.425, "mean_absolute_difference_as_percent_of_the_mean_size": 10.9}, "HSE06 against r²SCAN+rVV10": {"on_each_pair's_order": {"agree": 1, "disagree": 0}, "mean_difference": 1.09, "mean_absolute_difference_as_percent_of_the_mean_size": 27.9}}}]}